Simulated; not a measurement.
{"formula": "Co2Pt", "space_group": "I4/mmm", "property": "magnetic moments under pressure", "method": {"name": "r²SCAN, from cells of slightly less and more volume with the shape and atoms relaxed, at 0 K", "program": "dft", "known_error": "In our tests of r²SCAN on three strongly magnetic metals, the net moment's fall with pressure was within 12% of the measured one in two of them, but three times too small in YFe₂, and in 29 crystals whose d ln m/d ln V was 1 or more, another meta-GGA found no magnetic order in half, and typically differed by a factor of two in the rest."}, "notes": ["The values leave out spin–orbit coupling.", "The remaining notes are on the crystal's structure and ground state.", "r²SCAN puts the magnetic metals Cr, Fe and Co too low in energy beside many of their compounds, so one that has been made can seem unstable, most of all where that element is among its competing phases.", "r²SCAN can give a metal moments that are too large, or that the real one lacks, and can choose the wrong order."], "values": {"log_moment_slope_with_log_volume": 0.42, "hydrostatic_bulk_modulus_GPa": 225}, "structure": {"cell": {"a": 2.654, "c": 10.601}, "sites": [["Co", "4e", 0, 0, 0.3232], ["Pt", "2a", 0, 0, 0]], "relaxed_in": "r²SCAN", "starting_structure": "a calculated one from the Alexandria database"}, "ground_state": {"method": "r²SCAN", "program": "dft", "energy_above_hull_meV_per_atom": 69, "magnetic_order": "ferromagnetic"}, "notes_on_the_results": {"notes": ["With 2% less and more volume (steps of 0.02 in ln V), and the shape and atoms relaxed, in the same magnetic order, the pressure changes by +4.83 and −4.19 GPa, which is a bulk modulus of 225 GPa. Each 1% of volume changes a by 0.25% and c by 0.51%.", "The integral of the spin density's size, which is 1.59 μB per atom, changes by −0.85% when squeezed and by +0.82% when stretched, so d ln m/d ln V is 0.42. The net moment changes by −0.030 and +0.034 μB per formula unit.", "The remaining notes are on the crystal's structure and ground state.", "Another structure of this formula, one from Alexandria in space group Pnma, lies 29 meV per atom below the crystal."]}, "run_times": {"this_property": ["r²SCAN relaxation in a fixed cell, 5 runs (3 atoms, 6,561 k-points, spin-polarised): from 13 s (1 step) to 30 s (3 steps) on 16 vCPUs, summing to 91 s."]}}